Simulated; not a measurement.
{"formula": "Bi2TeS2", "space_group": "R3m", "property": "point defect", "of": {"defect": "interstitial H"}, "method": {"name": "HSE06 supercell at one k-point, with the atoms held where r²SCAN+rVV10 left them after a search in PBEsol, and corrected for its size", "program": "VASP 6.6.1, with our DFT code for the band gap and the permittivities, and pydefect 0.10.1 for the correction", "known_error": "Hydrogen's levels were 0.09 eV from measured ones on average in eight semiconductors."}, "notes": ["Charges from +1 to −1 were calculated, in a supercell of 50 atoms whose images lie 10.9 Å apart. There, at one mean-value k-point, away from Γ, VASP relaxed 14 defect structures with PBEsol, and then, with r²SCAN+rVV10, the best at each charge that the defect held. A relaxation stops, often at its first step in the second functional, once it is predicted to gain under 4 meV more in the first or 8 meV in the second, and that gain is counted. One that runs out of steps may have up to 50 meV left. The size correction (after Kumagai and Oba) uses a static permittivity of 14 to 89 by axis.", "Only its likeliest places were calculated, so a lower one may have been missed. Only the nearest neighbours are listed, so longer bonds may be left out.", "A shallow level's depth isn't the hybrid's own, since the model takes its mass and permittivity from the study in r²SCAN.", "The remaining notes are on the crystal's structure and ground state.", "The ground state's two gaps alone don't show whether spin–orbit coupling has inverted the bands.", "Without spin–orbit coupling, the gap in r²SCAN+rVV10 of a compound of Pb, Bi or Po can be far wider than the real one, as it is in PbTe and Bi₂Te₃.", "With spin–orbit coupling a gap in r²SCAN+rVV10 is usually too narrow, unless the bands are inverted, so it needn't be nearer the real one than the gap without."], "caution": "Some of these results are doubtful; see the notes after them.", "structure": {"cell": {"a": 4.135, "c": 29.173}, "sites": [["Bi", "3a", 0, 0, 0], ["Bi", "3a", 0, 0, 0.2097], ["Te", "3a", 0, 0, 0.3957], ["S", "3a", 0, 0, 0.6035], ["S", "3a", 0, 0, 0.829]], "relaxed_in": "r²SCAN+rVV10", "starting_structure": "a calculated one, made by putting other elements into a structure from the Materials Project or the Crystallography Open Database and relaxing it with the learned potential PET-OMat"}, "values": {"host_band_gap_eV": 1.16, "stable_charges": [1, 0], "transition_levels": [{"charges": "+1/0", "above_valence_band_eV": 1.16, "below_conduction_band_eV": 0.0, "kind": "shallow donor"}]}, "ground_state": {"method": "r²SCAN+rVV10", "program": "our DFT code", "energy_above_hull_meV_per_atom": 21, "magnetic_order": "none"}, "notes_on_the_results": {"notes": ["VASP then ran HSE06 on three of the defect's structures and on the perfect cell, with the atoms held. Those are the states that were stable in r²SCAN or might become so, and the hybrid hasn't tested any other charge. The valence-band top is the perfect cell's highest level, moved by r²SCAN's step from its k-point to the true top, and the gap of 1.2 eV is HSE06's by our DFT code. These values leave out spin–orbit coupling, which narrows the ground state's gap by 0.73 eV.", "As the Fermi level rises through the gap, the defect's charge goes from +1 to 0. (+1/0) is shallow: no deeper state of its electron was found, and a hydrogen-like model with a calculated band mass of 0.28 free-electron masses binds it by under 0.01 eV. No negative state was found to be stable in the gap (though the crossing (+1/−1) lies only 0.16 eV inside the conduction band).", "Counting from the valence-band top, the study from r²SCAN+rVV10's energies, in the same gap, has (+1/0) shallow, under 0.01 eV from the conduction-band bottom by a hydrogen-like model.", "At a charge of +1, it has 1 S at 1.36 Å.", "In HSE06 some of the charge is in a band at a charge of 0, so that state is left out.", "These further numbers aren't settled. A state at a charge of 0 isn't counted, since some of the charge is in a band. If it is counted, then by HSE06's own states, at +1, 0 and −1, (+1/0) lies 0.28 eV inside the conduction band. The energy of so spread an electron depends on the cell. At its one k-point, the perfect crystal's lowest empty level lies 0.44 eV above the conduction-band bottom, and the electron gains up to 0.09 eV by exchange with itself."]}, "run_times": {"this_property": ["Our DFT code, r²SCAN single point, 2 runs (5 atoms): 4 s (100 k-points) and 9 s (338 k-points) on 4 vCPUs.", "Our DFT code, r²SCAN single point with band energies, 3 runs (5 atoms): from 5 s (200 k-points, bands at 7 k-points) to 20 s (200 k-points, bands at 104 k-points) on 4 vCPUs (Intel Xeon), summing to 31 s.", "Our DFT code, HSE06 single point with band energies (5 atoms, 121 k-points, bands at 4 k-points): 70 s on 16 vCPUs (Intel Xeon).", "Our DFT code, r²SCAN DFPT Γ-point phonons, permittivity and Born charges with their ground state (5 atoms, 200 k-points, 675-point k-mesh for the density and further k-points of its own for the field's response): 1.7 min on 4 vCPUs (AMD EPYC).", "pydefect, finite-size charge corrections, 16 runs: 2 to 3 s each on 4 vCPUs (AMD EPYC), summing to 34 s.", "Its runs, timed or not, include those on the perfect crystal, and the semilocal search for the defect's structures."]}}